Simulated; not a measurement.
{"fragment": "CH2CHCH", "formula": "C3H4", "face": "Ni₂Al₃(10-11)", "about": "Part of a network of reactions for the thermal atomic layer deposition of Ni2Al3 on itself. The slab was cut from the crystal at rev-vdW-DF2's lattice (a = 4.023, c = 4.895 Å), and is 8.5 Å thick, with its lowest 56% of atoms held and Al outermost. In rev-vdW-DF2 it had the lowest surface energy of 27 endings of 9 low-index faces that aren't polar, each in its smallest cell, at chemical potentials midway between those of the film's equilibria with its two neighbouring solids. In rev-vdW-DF2's tests of this slab with Cl, CO and an adatom, a finer k-mesh than the energies' moved an energy of adsorption by up to 0.01 eV (0.9%), a wider cell (where the site was the same) by 0.01 eV (0.9%), and more held layers by 0.04 eV (2.9%), where the percentages are of those energies' mean size.", "method": "Plane-wave PAW DFT. rev-vdW-DF2 made the structures and vibrations, from starts that learned potentials proposed, and r²SCAN+rVV10, optB88-vdW and RPBE are single points on those structures. optB88-vdW is close kin to rev-vdW-DF2, so their agreement shows little, and RPBE has no dispersion, so it binds large fragments too weakly. A star marks what is adsorbed. Each fragment is alone in its cell on a clean face, where a film that grows is crowded and rough. Energies are electronic, with no zero-point energy unless they say so. The slab is Al60Ni30, with its lowest 50 atoms held, in a cell of 1.21 nm² by 25 Å, with a dipole correction. Its k-mesh is 2×2 shifted for structures and 3×3 for energies, which are extrapolated from a Gaussian smearing of 0.2 eV. Each energy had a search for lower electronic states. rev-vdW-DF2's also tested for a magnet, and the other methods have spin only where it found one. Free molecules and solids were relaxed in rev-vdW-DF2 too, in cells and meshes of their own, and each method has one cutoff for them and the slab. Atoms count as bonded within 1.22 times the sum of their covalent radii plus 0.1 Å, and hollows of different stacking aren't told apart. Wavenumbers are with the slab held still, so by the reduced mass the stretch of a bond to one of its atoms is too low, by up to about half where that atom is much the lighter.", "search": "The learned potential PET-MAD relaxed 112 starts, which were made by docking it at random sites. It then tried 64 changes to the lowest. Another learned potential relaxed 144 more starts. DFT relaxed 4 of the proposed structures.", "known_errors": ["Against 9 binding energies of H, O and small molecules on Ru, Rh and Ir, derived from measurements, the mean absolute error was 0.33 eV (29% of the mean size) in rev-vdW-DF2, 0.49 (43%) in r²SCAN+rVV10, 0.33 (29%) in optB88-vdW and 0.29 (25%) in RPBE. In rev-vdW-DF2, all of them were too strong. RPBE's error is mostly that of NH₃ and two alkanes, which it binds too weakly or not at all. In rev-vdW-DF2, 7 differences between them of over 0.2 eV (0.61 on average) were 25% off, and 100% had the right sign. So rev-vdW-DF2 missed our pass mark (0.2 eV and 25%, with differences under 50% off and 85% right in sign). Trends between faces are barely tested. No measured case had a halogen, a precursor or a large ligand, or was on Mo or a compound.", "A random 75 early fragments were searched again, about three times as hard and from another seed. In rev-vdW-DF2 that found a state over 0.1 eV lower (3% of a mean formation energy) in 6 of them, by at most 0.8 eV. The larger ones among them had had about 50 to 65 starts on PET-MAD, where later ones have 112."], "first_starts_that_became_something_else_on_PET-MAD": {"CH2CCH* + H*": 1}, "formation_energy_eV": {"reaction": "3 CH4(g) → CH2CHCH* + 4 H2(g)", "rev-vdW-DF2": 2.18, "r²SCAN+rVV10": 2.48, "optB88-vdW": 2.08, "RPBE": 2.99, "range": "0.91 eV, 37% of their mean size (0.40 eV without RPBE)", "signs": "agree"}, "in_rev-vdW-DF2": {"bonded": "C to 2 Al; C to 1 Al (×2)", "bonds_to_the_slab_Å": {"C1–Al(s)": [2.05, 2.25], "C3–Al(s)": [2.55], "C5–Al(s)": [2.08]}, "own_bonds_Å": {"C1–H2": 1.1, "C1–C3": 1.39, "C3–H4": 1.1, "C3–C5": 1.47, "C5–H6": 1.1, "C5–H7": 1.1}, "bader_charge_e": -1.58, "bader_charges_e": {"C1": -0.93, "H2": -0.0, "C3": -0.11, "H4": 0.02, "C5": -0.57, "H6": 0.0, "H7": 0.0}, "work_function_eV": {"clean": 3.87, "with_it": 3.81}, "largest_move_of_a_slab_atom_Å": 0.38, "poses_and_their_eV_above_it_on_the_structures_mesh": [["C to 2 Al; C to 1 Al (×2)", 0.0], ["C to 2 Al; C to 1 Al (×2)", 0.02], ["C to 2 Al; C to 1 Al", 0.14], ["C to 2 Al; C to 1 Al (×2)", 0.18]], "structure_Å": "C1 0.00 0.00 1.83; H2 -0.95 -0.37 2.25; C3 1.11 -0.64 2.38; H4 0.90 -1.50 3.04; C5 2.53 -0.34 2.17; H6 3.18 -0.94 2.82; H7 2.75 0.73 2.34; Al(s) 0.28 -1.41 0.09; Al(s) -0.22 1.31 0.27; Al(s) 3.10 -0.57 0.19"}, "run_times": ["a search for a fragment's poses with the learned potential PET-MAD (97 atoms): 749 s on 16 vCPUs (Intel Xeon).", "relaxations with a learned potential, and not DFT (97 atoms): 13 s on one shared H100.", "rev-vdW-DF2 relaxation of a slab, 5 runs (90 to 97 atoms): 31 to 135 s each on 16 vCPUs (AMD EPYC, Intel Xeon).", "rev-vdW-DF2 single point on a slab, with a search for lower electronic states, 3 runs (90 to 97 atoms): 43 to 650 s each on 16 vCPUs (AMD EPYC, Intel Xeon).", "r²SCAN+rVV10 single point on a slab, with a search for lower electronic states, 2 runs (90 to 97 atoms): 135 to 139 s each on 16 vCPUs (AMD EPYC).", "optB88-vdW single point on a slab, with a search for lower electronic states, 2 runs (90 to 97 atoms): 32 to 251 s each on 16 vCPUs (AMD EPYC, Intel Xeon).", "RPBE single point on a slab, with a search for lower electronic states, 2 runs (90 to 97 atoms): 42 to 48 s each on 16 vCPUs (AMD EPYC, Intel Xeon).", "rev-vdW-DF2 force constants of an adsorbate by finite differences in the DFT code, 2 runs (97 atoms): 443 to 946 s each on 16 vCPUs (AMD EPYC, Intel Xeon)."]}